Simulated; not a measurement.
{"formula": "Y5Si3", "space_group": "P6_3/mcm", "property": "relaxed structure and ground state", "method": {"name": "PBEsol", "program": "VASP 6.6.1", "in_general": "The crystal is relaxed with density functional theory in VASP, a plane-wave PAW code, using PBEsol, a GGA functional, with spin. DFT starts from a learned potential's guess (PET-MAD or PET-OMat) where that lies near the starting structure, and from the starting structure too where the guess goes far. A few collinear magnetic orders are tried wherever a moment survives, and the relaxation keeps the starting symmetry unless such an order lowers it. All this is at 0 K, for perfectly ordered crystals, without zero-point energy, spin–orbit coupling, a Hubbard U or long-range dispersion forces. VASP gives the energies, forces and stresses, and our own optimiser moves the atoms and the cell, with the stress corrected for the finite cutoff."}, "structure": {"cell": {"a": 8.374, "c": 6.288}, "sites": [["Y", "4d", "1/3", "2/3", 0], ["Y", "6g", 0.2426, 0, 0.25], ["Si", "6g", 0.6049, 0, 0.25]], "relaxed_in": "PBEsol", "starting_structure": "a calculated one from the Materials Project", "before_relaxation": {"space_group": "P6_3/mcm", "cell": {"a": 8.453, "c": 6.401}, "sites": [["Y", "4d", "1/3", "2/3", 0], ["Y", "6g", 0.2434, 0, 0.25], ["Si", "6g", 0.6061, 0, 0.25]]}}, "values": {"volume_Å3_per_atom": 23.87, "density_g_per_cm3": 4.6, "formation_energy_eV_per_atom": -0.77, "band_gap_eV": 0.0, "magnetic_order": "none"}, "notes_on_the_results": {"notes": ["Relaxed Y₅Si₃: space group P6_3/mcm, 16 atoms in the primitive cell, 23.87 Å³ per atom, 4.60 g/cm³", "Neighbours: Y1 has 6 Si at 3.01 Å and 8 Y (2 at 3.14 and 6 at 3.60 Å). Y2 has 5 Si (2 at 2.89, 1 at 3.03 and 2 at 3.39 Å) and 10 Y (2 at 3.52, 4 at 3.60 and 4 at 3.74 Å). Si has 9 Y at 2.89 to 3.39 Å. The shortest Si–Si distance is 3.60 Å.", "Formation energy: −0.770 eV per atom, from hcp Y (space group P6_3/mmc) and Si (space group Fd-3m).", "Magnetism: no moments. No lower state came from starting with parallel spins.", "Band gap (PBEsol): none, so it is a metal. The density of states at the Fermi level, averaged over about 0.1 eV, is 0.57 per eV per atom."]}, "run_times": {"this_calculation": ["VASP, PBEsol single point, 4 runs (16 atoms): from 28 s (80 k-points, light settings) to 99 s (175 k-points) on 32 vCPUs, summing to 3.9 min.", "The learned potential PET-OMat, finite-difference Hessian to precondition DFT's relaxation (16 atoms): 11 s on 4 vCPUs (AMD EPYC).", "VASP, PBEsol relaxation (16 atoms, 80 k-points, 4 steps): 2.9 min on 32 vCPUs (AMD EPYC).", "VASP, PBEsol single point with band energies (16 atoms, 175 k-points, bands at 64 k-points): 5.3 min on 32 vCPUs (Intel Xeon).", "Together these used 6.5 vCPU-hours."]}}